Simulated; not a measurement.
{"formula": "Co3Si", "space_group": "Fm-3m", "property": "plasma frequency and Fermi velocity", "method": {"name": "r²SCAN", "program": "The DFT code and BoltzTraP2 26.3.1", "known_error": "In our tests on 28 metals, its plasma frequencies missed the measured ones by 13% in the median and were mostly too high, most of all in the magnets Fe and FeSn, at 1.7 and 2.6 times the measured."}, "notes": ["BoltzTraP2 interpolated the bands from 165 irreducible k-points. The sums over the Fermi surface are at 300 K, without spin–orbit coupling. The plasma frequency is Drude's, unscreened. All electrons are taken to have one mean free path λ, which isn't calculated. Correlations that make electrons heavier are left out.", "These are the figures of the magnetic order that is given, and can change much with that order.", "The remaining notes are on the crystal's structure and ground state.", "r²SCAN can give a metal moments that are too large, or that the real one lacks, and can choose the wrong order."], "caution": "The crystal's structure or ground state is in some doubt; see the notes after the results.", "values": {"plasma_frequency_eV": 6.61, "rms_fermi_velocity_1e5_m_per_s": 5.0, "resistivity_times_mean_free_path_1e-16_ohm_m2": 7.64, "spin_polarisation_of_current_percent": 79}, "structure": {"cell": {"a": 5.543}, "sites": [["Co", "4a", 0, 0, 0], ["Co", "8c", 0.25, 0.25, 0.25], ["Si", "4b", 0.5, 0.5, 0.5]], "relaxed_in": "r²SCAN", "starting_structure": "a calculated one from the Alexandria database"}, "ground_state": {"method": "r²SCAN", "program": "dft", "energy_above_hull_meV_per_atom": 0, "magnetic_order": "ferromagnetic"}, "notes_on_the_results": {"notes": ["The mean plasma frequency is 6.25 eV for the majority spin and 2.16 eV for the minority spin, which add in squares. In these sums the two spins have 0.16 and 0.55 states per eV and atom, with root-mean-square velocities of 9.83 and 1.87 × 10⁵ m/s. With one relaxation time, the current's spin polarisation is 79%, in favour of the majority spin.", "The remaining notes are on the crystal's structure and ground state.", "The crystal's relaxation moved far from the starting structure.", "The crystal's relaxation began in space group I4/mmm with 4 atoms in the primitive cell, and ended within 0.03 Å of the higher symmetry of space group Fm-3m."]}, "run_times": {"this_property": ["r²SCAN single point with band energies, 3 runs (4 atoms, 17×17×17 k-mesh, spin-polarised): from 12 s (bands at 72 k-points) to 21 s (bands at 165 k-points) on 4 vCPUs (AMD EPYC), summing to 52 s.", "BoltzTraP2, band interpolation and Boltzmann transport, 2 runs (4 atoms, 7 bands): 15 s (72 irreducible k-points) and 18 s (165 irreducible k-points) on 4 vCPUs (AMD EPYC).", "Together these used 5.7 vCPU-minutes."]}}